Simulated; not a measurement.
{"formula": "Bi3InS6", "space_group": "R3m", "property": "band gap under pressure", "method": {"name": "r²SCAN+rVV10, from cells of slightly less and more volume with the shape and atoms relaxed, at 0 K", "program": "dft", "known_error": "In our tests of r²SCAN on nine mostly stiff crystals without moments, the gap's dE/d ln V was on average 1.0 eV from the measured one and its dE/dP 7 meV per GPa, though a soft crystal's error per GPa can be many times that."}, "notes": ["Its molecules, chains or layers are only weakly bound to one another, so the modulus, and any slope per GPa, is rough.", "The remaining notes are on the crystal's structure and ground state.", "The ground state's two gaps alone don't show whether spin–orbit coupling has inverted the bands.", "Without spin–orbit coupling, the gap in r²SCAN+rVV10 of a compound of Pb, Bi or Po can be far wider than the real one, as it is in PbTe and Bi₂Te₃.", "With spin–orbit coupling a gap in r²SCAN+rVV10 is usually too narrow, unless the bands are inverted, so it needn't be nearer the real one than the gap without."], "caution": "Some of these results are doubtful; see the notes after them.", "values": {"gap_slope_with_pressure_meV_per_GPa": -137, "gap_slope_with_log_volume_eV": 4.2, "least_direct_gap_slope_with_log_volume_eV": 4.2, "hydrostatic_bulk_modulus_GPa": 30.8}, "structure": {"cell": {"a": 3.96, "c": 55.661}, "sites": [["Bi", "3a", 0, 0, 0], ["Bi", "3a", 0, 0, 0.1031], ["Bi", "3a", 0, 0, 0.5041], ["In", "3a", 0, 0, 0.6022], ["S", "3a", 0, 0, 0.197], ["S", "3a", 0, 0, 0.2993], ["S", "3a", 0, 0, 0.41], ["S", "3a", 0, 0, 0.6927], ["S", "3a", 0, 0, 0.8034], ["S", "3a", 0, 0, 0.915]], "relaxed_in": "r²SCAN+rVV10", "starting_structure": "a calculated one, made by putting other elements into a structure from the Materials Project or the Crystallography Open Database and relaxing it with the learned potential PET-OMat"}, "ground_state": {"method": "r²SCAN+rVV10", "program": "dft", "energy_above_hull_meV_per_atom": 42, "band_gap_eV": 1.16, "band_gap_with_spin_orbit_eV": 0.57, "magnetic_order": "none"}, "notes_on_the_results": {"notes": ["With 2% less and more volume (steps of 0.02 in ln V), and the shape and atoms relaxed, the pressure changes by +0.70 and −0.53 GPa, which is a bulk modulus of 30.8 GPa. Each 1% of volume changes a by 0.12% and c by 0.75%.", "The r²SCAN+rVV10 gap changes by −85 meV when squeezed and by +83 meV when stretched, so dE/d ln V is 4.20 eV and dE/dP is −136.6 meV per GPa.", "The gap stays direct, so the least direct gap has nearly the same slope.", "Spin–orbit coupling more than halves the gap in r²SCAN+rVV10, so these values, which leave it out, may be far off.", "The remaining notes are on the crystal's structure and ground state.", "The crystal's relaxation moved far from the starting structure."]}, "run_times": {"this_property": ["r²SCAN+rVV10 relaxation in a fixed cell, 5 runs (10 atoms, 196 k-points): from 10 s (3 steps) to 15 s (5 steps) on 16 vCPUs (AMD EPYC), summing to 59 s.", "r²SCAN+rVV10 single point with band energies, 3 runs (10 atoms, 49 k-points, bands at 20 k-points): 11 to 12 s each on 4 vCPUs (AMD EPYC), summing to 34 s.", "Together these used 18 vCPU-minutes."]}}